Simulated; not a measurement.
{"material": "amorphous Al₅₆B₄₄ oxynitride with 39% N", "family": "silicate glasses and oxynitrides", "design": {"base": "B", "second": "Al", "second_percent": 56, "third": null, "third_percent": 0, "fourth": null, "fourth_percent": 0, "nitrogen": 39}, "nominal_atomic_percent": {"Al": 24.83, "B": 19.51, "N": 21.71, "O": 33.95}, "method": "The learned potential PET-MAD-S 1.6 cooled 6 melts of about 97 atoms (starting temperature 3200 to 3800 K) at 89 to 100 K/ps, with its pressure corrected to DFT's, to 45% of their starting temperature, and then to 300 K in a few ps. r²SCAN+rVV10 then relaxed each glass's atoms and volume at 0 K. Springs kept the hot anions from pairing. So fast a quench leaves more disorder than a real glass has, and the composition may really crystallise or unmix. VASP then calculated the cells in r²SCAN+rVV10 at one k-point, without spin. A cell counts as relaxed if no force is over 0.15 eV/Å. A learned potential proposes how the ions follow a strain or a field, and directions in which it slides are pinned. That can leave one cell's modulus a fifth too high. The moduli are Voigt's averages, an upper bound. Neighbours are counted within 1.32 times the cation's usual distance to its three nearest anions, and their means are over the cations. The mean bond length averages each kind of bond's median. The formation energy is from the elements' crystals and molecules, whose runs had their own cutoff and k-meshes, with no correction. The electrons' responses are plain r²SCAN's. The spectrum is of independent electrons on a finer mesh, with the empty bands raised by HSE06's shift. Tauc's line is fitted where α is 30,000 to 200,000 per cm, and no gap is given where it ends well below the cells' lowest transitions. The index is at 633 nm, from ε∞ in a finite field, with that spectrum's dispersion.", "check_against_measurements": {"summary": "Against measurements on dense films and bulk glasses of oxides and oxynitrides, this method's mean error, and its root-mean-square error in a change, were: density 1% low and 5% (45 cases); Young's modulus 18% low and 21% (29 cases); index 1% high and 3% (34 cases); dielectric constant κ 3% low and 37% (76 cases); Tauc gap 13% low and 23% (31 cases, and 1 with no value). Over amorphous materials of all sorts, they were 1% high and 2% for 50 bond lengths, and 1% high and 13% for 53 coordination numbers. No formation energy or thermal conductivity was compared.", "properties": {"density": {"bar": "met", "least_change_taken_as_resolved": "12%"}, "Young's modulus": {"bar": "missed, with an error in a change of 21% (23% among films), against a bar of 11% and 64% for predicting no change", "least_change_taken_as_resolved": "26%"}, "refractive index": {"bar": "missed, with an error in a change of 4.1% among films, against a bar of 3.5% and 19% for predicting no change", "least_change_taken_as_resolved": "7%"}, "dielectric constant κ": {"bar": "missed, with an error in a change of 37% (45% among films), against a bar of 15% and 90% for predicting no change", "least_change_taken_as_resolved": "57%"}, "Tauc gap": {"bar": "missed, with an error in a change of 23%, against a bar of 9% and 39% for predicting no change", "least_change_taken_as_resolved": "26%"}, "mean bond length": {"bar": "missed, with an error in a change of 2.7% among films, against a bar of 2% and 22% for predicting no change", "least_change_taken_as_resolved": "4%"}, "mean coordination number": {"bar": "missed, with an error in a change of 13% (15% among films), against a bar of 10% and 69% for predicting no change", "least_change_taken_as_resolved": "17%"}}}, "caution": "Some of these results are doubtful; see the notes after them.", "density_g_per_cm3": {"mean": 2.681, "standard_error": 0.037, "cells": 6}, "youngs_modulus_gpa": {"mean": 134.403, "standard_error": 4.148, "cells": 6}, "refractive_index": {"mean": 1.768, "standard_error": 0.009, "cells": 4}, "static_dielectric_constant": {"mean": 7.363, "standard_error": 0.269, "cells": 4}, "tauc_gap_ev": {"mean": 5.137, "standard_error": 0.137, "cells": 4}, "mean_coordination": {"mean": 3.757, "standard_error": 0.024, "cells": 6}, "mean_bond_length_angstrom": {"mean": 1.694, "standard_error": 0.003, "cells": 6}, "formation_energy_ev_per_atom": {"mean": -2.164, "standard_error": 0.006, "cells": 6}, "reuss_lower_bound_on_youngs_modulus_gpa": 118.896, "neighbours": {"Al": {"N": {"number": 1.648, "median_distance_angstrom": 1.89}, "O": {"number": 2.697, "median_distance_angstrom": 1.808}}, "B": {"N": {"number": 1.763, "median_distance_angstrom": 1.45}, "O": {"number": 1.246, "median_distance_angstrom": 1.393}}, "N": {"Al": {"number": 1.882, "median_distance_angstrom": 1.89}, "B": {"number": 1.583, "median_distance_angstrom": 1.45}}, "O": {"Al": {"number": 1.975, "median_distance_angstrom": 1.808}, "B": {"number": 0.717, "median_distance_angstrom": 1.393}}}, "spectrum": {"note": "Near and below the gap it includes the defect states that so fast a quench leaves.", "photon_energy_ev": [4.1, 4.6, 5.1, 5.6, 6.1, 6.6, 7.1, 7.6, 8.1], "epsilon_2": [0.0, 0.007, 0.031, 0.147, 0.366, 0.647, 1.201, 1.695, 2.031]}, "notes_on_the_results": {"known_limit": "Over the 6 cells of amorphous Al₅₆B₄₄ oxynitride with 39% N, 6 of the 114 B atoms have only two neighbours. The learned potential's fast quench often leaves such atoms, so boron's coordination here, and the properties that depend on it, needn't be a real glass's.", "remarks": ["HSE06's highest filled and lowest empty levels at Γ, which may be a defect's, lie 4.49, 4.35, 4.87, 4.35 eV apart in the cells. It puts the six levels on each side of the gap 0.94 eV further apart, on average, than r²SCAN does.", "Tauc's line is fitted to the cells' mean r²SCAN spectrum of independent electrons, raised by that much, where α is 30,000 to 200,000 cm⁻¹. α first reaches 10,000 cm⁻¹ at 5.30 eV and 100,000 cm⁻¹ at 6.60 eV.", "The cells' own indices are 1.780, 1.770, 1.780, 1.742, and those cells' mean density is 2.711 g/cm³."]}, "run_times": ["melt and quench on the learned potential PET-MAD-S 1.6 (with VASP's single points, to correct its pressure), 6 runs (97 to 99 atoms): 5,778 to 6,506 s each on 4 vCPUs (AMD EPYC).", "r²SCAN+rVV10 relaxation in VASP, 6 runs (97 to 99 atoms): 263 to 509 s each on 16 vCPUs (AMD EPYC).", "r²SCAN response to a field in VASP, 4 runs (97 atoms): 503 to 1,112 s each on 16 vCPUs (AMD EPYC).", "r²SCAN+rVV10 force constants in VASP, 4 runs (97 atoms): 565 to 1,148 s each on 16 vCPUs (AMD EPYC).", "r²SCAN+rVV10 elastic constants in VASP, 6 runs (97 to 99 atoms): 424 to 934 s each on 16 vCPUs (AMD EPYC, Intel Xeon).", "HSE06 levels in VASP, 4 runs (97 atoms): 76 to 105 s each on 16 vCPUs (AMD EPYC, Intel Xeon).", "r²SCAN optical spectrum in VASP, 4 runs (97 atoms): 336 to 507 s each on 16 vCPUs (AMD EPYC)."]}